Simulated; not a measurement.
{"formula": "Ni2BeSi2", "space_group": "P-3m1", "property": "optical response and colour of a metal", "method": {"name": "r²SCAN", "program": "dft", "known_error": "In our tests on 21 metals, its reflectance near 633 nm missed the measured one by 4 percentage points in the median, but by 19 to 28 in copper, TiN and AuAl₂, and in an earlier test by 38 in VN."}, "notes": ["The spectrum is that of independent particles, without local fields or spin–orbit coupling. The free electrons' damping isn't calculated, but taken as 0.1 eV. The transitions between bands are smeared by 0.1 eV, and their lifetimes, which would smooth peaks and dips, are left out.", "A reflectance is a flat surface's at normal incidence, and the colour is that of its mirror reflection in daylight. They and ε are means over polarisations. The film is free-standing and has that mean ε, and the sunlight is AM1.5G. The sphere is far smaller than the wavelength, and a value for a range is a mean over photon energy.", "The lowest plasmon is taken as the first energy at which ε₁ rises through zero with an ε₂ under 2, or under 5 if that zero is sharp. The strongest peak of energy loss can lie far higher. Over 8 eV ε₁ often grazes zero, so the plasmon can be many eV wide, and another zero could have counted. Its energy hasn't been tested against measurement."], "structure": {"cell": {"a": 3.769, "c": 4.555}, "sites": [["Ni", "2d", "1/3", "2/3", 0.1561], ["Be", "1a", 0, 0, 0], ["Si", "2d", "1/3", "2/3", 0.6531]], "relaxed_in": "r²SCAN", "starting_structure": "a calculated one from the Alexandria database"}, "values": {"unscreened_plasma_energy_of_free_electrons_eV": 5.31, "least_unscreened_plasma_energy_over_polarisations_eV": 5.23, "polarisation_of_plasmon_and_onset": "none, as they are those of the mean ε", "lowest_plasmon_eV": 20.29, "interband_onset_eV": null, "reflectance_percent": {"450 nm": 46, "550 nm": 40, "633 nm": 40, "650 nm": 40}, "permittivity_at_633_nm": {"ε1": 5.9, "ε2": 12}, "interband_ε2": {"0.5 eV": 17, "0.75 eV": 16, "1 eV": 13, "1.25 eV": 11, "1.5 eV": 11, "2 eV": 12, "3 eV": 16, "5 eV": 9.6}, "colour_CIELAB": {"L*": 70, "a*": 2, "b*": -6, "C*": 6}, "sunlight_absorbed_by_an_opaque_piece_percent": 50, "daylight_through_a_10_nm_film_percent": 34, "width_of_hyperbolic_range_eV": 0.0, "absorption_of_a_small_sphere_in_water_um2_per_um3": {"400 to 700 nm": 12, "700 to 1350 nm": 9.6}, "mean_interband_ε2_from_800_to_2500_nm": 14}, "ground_state": {"method": "r²SCAN", "program": "dft", "energy_above_hull_meV_per_atom": 0, "magnetic_order": "none"}, "notes_on_the_results": {"notes": ["The free electrons' plasma energy is 5.31 eV (5.2 across c and 5.5 along c). The mean ε₁ first rises through zero at 1.40 eV, but with an ε₂ of 12 that is too damped to count as a plasmon. The lowest zero that is sharp, or has little loss, is the plasmon at 20.29 eV.", "Up to 8 eV, the mean ε₂ of the transitions between bands has local peaks of 19 at 0.6 eV, 16 at 2.8 eV and 12 at 6.2 eV. It is already over 1 at 0.3 eV, the lowest energy that is looked at, so no onset is given. A clear window, in which it stays under 1 just above the plasmon, is looked for only where the plasmon lies under 5 eV.", "At 633 nm, depending on the polarisation, it reflects 39% across c and 42% along c, a contrast of 3 points.", "Between 0.5 and 5 eV, a small sphere of it in water absorbs with its most prominent peak at 4.16 eV, where its cross-section for each volume is 37 μm² per μm³ and ε is −0.19 + 9.6i for the polarisation that absorbs most. The sphere's plasmon needs ε₁ near −3.5 and a small ε₂.", "From 3.65 eV to 4.18 eV, ε₁ is negative for one polarisation and positive for another, and that is the widest of several such stretches. But to count as hyperbolic it has to be larger in size than ε₂ in both, and no such range is 0.05 eV wide. Within that stretch it comes nearest at 3.92 eV, where ε is 1.9 + 8.8i across c and −1.7 + 12i along c."]}, "run_times": {"this_property": ["r²SCAN single point with independent-particle optics (5 atoms, 1,152 k-points, 54 bands, k·p interpolation between the k-points): 48 s on 4 vCPUs (Intel Xeon)."]}}